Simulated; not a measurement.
{"material": "amorphous Zr₀.₈Sr₀.₂O₁.₈ on monolayer MoS₂", "family": "amorphous insulators on monolayer channels", "design": {"channel": "MoS2", "host": "Zr", "guest": "Sr", "share": 0.2, "nitrogen": 0}, "what": "one periodic stack of amorphous Zr₀.₈Sr₀.₂O₁.₈ and monolayer MoS₂, with two interfaces", "formula": "Mo12Sr8Zr32H8O76S24", "method": "A stack is periodic, with one perfect trigonal prismatic sheet of 12 formula units between the two faces of a film of the insulator. The film was melted and quenched alone by the learned potential PET-MAD, with every mass set to 25 u, and four hydrogens on each face, which extra anions balance (two H₂O in an oxide). Restraints kept it within 21 Å, the anions apart, and each hydrogen on an anion near its face. That potential, with D3's dispersion, laid the sheet on the film and set the stack's height. Then r²SCAN+rVV10 relaxed its atoms for up to about eight steps at Γ, and r²SCAN at one other k-point lined up the sheet and the film's middle by the potentials at their atoms. The insulator's edges are medians over 6 cells of the glass alone, which PET-MAD quenched and r²SCAN relaxed. They are from PBE0 with 1/ε∞ of exact exchange, in one snapshot of PET-MAD's zero-point and 300 K vibrations. The sheet is cut from the 2H crystal, as r²SCAN+rVV10 relaxes that. Its edges are the free sheet's in HSE06, each moved as spin–orbit coupling moves r²SCAN's. The code is our DFT code, but for the crystal, the spin–orbit shifts and the glass's ε∞, which are VASP's.", "check_against_measurements": {"summary": "This method failed its check, against 20 barriers for holes by photoemission on MoS₂ and WS₂ of one or more layers. A change of insulator was 1.31 eV off (root mean square), where 0.5 was allowed and predicting no change gives 1.28. The values were 1.0 eV off, and the worst, one each of TiO₂ and ZnO, 2.5 eV. Three changes of channel on silica were 0.95 eV off, against 0.57. Six conduction edges by internal photoemission were from 0.4 eV too low to 1.4 eV too high. These figures are from before hydrogen was tethered to the anions in the melt. The channel's gap, which the barrier for electrons subtracts, is unchecked, as are the density, the permittivity and the bonds.", "properties": {}}, "caveats": ["The barriers rest on the dipoles of the film's faces, which the potential and the assumed amount of hydrogen set, and the standard errors leave that out. The potential feels no long-range field, and nothing keeps a film unpolarised. So a stack's barriers are for the film's middle, between faces whose own can differ by 2 eV. An insulator that is grown on a sheet may meet it quite differently, and its screening of the sheet's gap isn't included.", "A stack has a gap if r²SCAN gives it over 0.3 eV at its one k-point. The others are averaged in, and the mean is unsound if they are the majority.", "By our own rule, a cell is partly crystallised if its cations' strongest Bragg peak is over half a perfect crystal's. Glassy ones have 0.15 to 0.4 of it, and some lie between.", "The hybrid's gaps of these glasses can miss those of real films by about 2 eV either way. Silica's is 9.9 eV against a measured 8.9 (Afanas'ev and Stesmans, 2000).", "The quick quench leaves defects in some films, such as molecules of water, or silicon with under four anions."], "against_photoemission": "This very pair wasn't compared. In the check's ZrO₂ on monolayer MoS₂, the barrier for holes is 1.51 eV below one group's measured value. In the check's ZrO₂ on multilayer MoS₂, the barrier for holes is 0.23 eV above one group's measured value. Those two groups' measurements conflict by about 1.7 eV, once the calculated change with thickness is allowed for. This design may miss by another amount.", "this_stack": {"electron_barrier_ev": 2.695, "hole_barrier_ev": 1.044, "r2scan_gap_at_one_k_point_ev": 1.925}, "mean_of_all_stacks": {"electron_barrier_ev": 2.738, "hole_barrier_ev": 1.001, "percent_with_a_gap": 100.0}, "partly_crystallised": false, "strongest_bragg_peak_of_the_cations": 0.311, "closest_pair_across_without_hydrogen": {"atoms": "S–O", "angstrom": 2.7}, "hydrogens_on_no_anion": 0, "oxygens_with_two_or_more_hydrogens": 1, "quench_ps": 14.7, "structure_from_learned_potential": {"lattice_angstrom": [[11.0, 0.0, 0.0], [-5.5, 9.526, 0.0], [0.0, 0.0, 23.756]], "sites_fractional": [["Mo", 0.1603, 0.6533, 0.068], ["S", 0.828, 0.3191, 0.004], ["S", 0.8275, 0.3214, 0.1343], ["Mo", 0.3275, 0.9864, 0.067], ["S", 0.9941, 0.6512, 0.0012], ["S", 0.9943, 0.6571, 0.1321], ["Mo", 0.161, 0.1535, 0.067], ["S", 0.8254, 0.8204, 0.0017], ["S", 0.829, 0.8205, 0.1326], ["Mo", 0.3276, 0.4867, 0.0691], ["S", 0.9933, 0.1545, 0.0028], ["S", 0.9954, 0.1521, 0.1338], ["Mo", 0.4939, 0.8198, 0.0686], ["S", 0.1616, 0.4851, 0.0044], ["S", 0.1614, 0.4884, 0.1345], ["Mo", 0.4939, 0.3202, 0.0678], ["S", 0.1616, 0.9876, 0.0011], ["S", 0.1563, 0.9822, 0.13], ["Mo", 0.6607, 0.6538, 0.068], ["S", 0.3284, 0.3221, 0.0022], ["S", 0.3273, 0.3202, 0.1329], ["Mo", 0.8272, 0.9867, 0.068], ["S", 0.4917, 0.6512, 0.004], ["S", 0.4948, 0.6539, 0.1342], ["Mo", 0.6602, 0.1536, 0.0691], ["S", 0.3279, 0.8185, 0.0021], ["S", 0.3266, 0.8208, 0.1336], ["Mo", 0.8285, 0.4878, 0.068], ["S", 0.4959, 0.1548, 0.0027], ["S", 0.4921, 0.1533, 0.1333], ["Mo", 0.9925, 0.8186, 0.0653], ["S", 0.6612, 0.4872, 0.0023], ["S", 0.6609, 0.4874, 0.1331], ["Mo", 0.9946, 0.32, 0.0695], ["S", 0.6603, 0.9879, 0.0035], ["S", 0.6607, 0.9869, 0.1341], ["Zr", 0.8216, 0.362, 0.6245], ["O", 0.2818, 0.0228, 0.524], ["O", 0.5872, 0.8157, 0.4487], ["Zr", 0.8102, 0.5473, 0.5122], ["Zr", 0.7388, 0.9177, 0.5105], ["Zr", 0.9888, 0.8834, 0.6906], ["Sr", 0.1766, 0.7494, 0.3014], ["O", 0.1273, 0.0052, 0.4401], ["Zr", 0.6091, 0.4712, 0.7315], ["Zr", 0.5648, 0.1929, 0.8263], ["O", 0.1008, 0.982, 0.7607], ["Zr", 0.4427, 0.0992, 0.7015], ["O", 0.9344, 0.0299, 0.6813], ["O", 0.6919, 0.422, 0.8017], ["O", 0.2592, 0.2911, 0.3067], ["O", 0.7554, 0.0506, 0.5784], ["Zr", 0.1651, 0.741, 0.6426], ["O", 0.5274, 0.465, 0.2703], ["Zr", 0.6835, 0.7179, 0.6214], ["O", 0.431, 0.25, 0.8585], ["O", 0.9573, 0.0521, 0.3722], ["O", 0.864, 0.8855, 0.582], ["O", 0.2527, 0.4338, 0.7568], ["O", 0.3659, 0.174, 0.6367], ["Zr", 0.1495, 0.8169, 0.8], ["O", 0.3466, 0.9745, 0.4017], ["O", 0.4269, 0.2721, 0.7423], ["Zr", 0.7067, 0.2039, 0.4807], ["O", 0.1684, 0.251, 0.8461], ["Zr", 0.0954, 0.3843, 0.7036], ["O", 0.0508, 0.8891, 0.3136], ["O", 0.356, 0.0225, 0.7822], ["Zr", 0.0593, 0.921, 0.532], ["O", 0.7006, 0.552, 0.4526], ["O", 0.6225, 0.7808, 0.8967], ["O", 0.3654, 0.5774, 0.8685], ["Zr", 0.9601, 0.8431, 0.3859], ["O", 0.2956, 0.749, 0.5752], ["O", 0.0676, 0.1239, 0.538], ["O", 0.7464, 0.2691, 0.8667], ["O", 0.9055, 0.2072, 0.2792], ["O", 0.3634, 0.888, 0.6716], ["O", 0.2688, 0.731, 0.8159], ["O", 0.569, 0.1132, 0.6307], ["O", 0.2601, 0.2838, 0.4348], ["Zr", 0.5822, 0.7692, 0.3688], ["Sr", 0.6947, 0.4921, 0.3553], ["Zr", 0.466, 0.1667, 0.5619], ["O", 0.4597, 0.2421, 0.3617], ["O", 0.6179, 0.1626, 0.7474], ["Zr", 0.5167, 0.9081, 0.604], ["Zr", 0.9539, 0.1333, 0.6065], ["Sr", 0.0502, 0.0874, 0.2693], ["O", 0.4507, 0.5582, 0.3845], ["O", 0.8677, 0.3739, 0.3479], ["O", 0.1651, 0.5644, 0.4753], ["O", 0.4341, 0.3307, 0.5497], ["Zr", 0.2547, 0.4091, 0.3657], ["Zr", 0.8451, 0.1593, 0.3607], ["O", 0.9743, 0.6571, 0.8325], ["O", 0.6027, 0.8415, 0.6631], ["Sr", 0.4282, 0.6702, 0.7272], ["O", 0.5734, 0.7692, 0.5585], ["Zr", 0.2605, 0.1545, 0.8079], ["O", 0.9962, 0.7294, 0.5068], ["O", 0.9988, 0.6691, 0.386], ["O", 0.5046, 0.006, 0.8821], ["O", 0.892, 0.9028, 0.472], ["O", 0.7026, 0.3239, 0.5547], ["O", 0.2696, 0.1271, 0.2266], ["O", 0.3031, 0.4758, 0.5667], ["O", 0.8928, 0.2537, 0.6726], ["O", 0.7585, 0.7515, 0.3605], ["O", 0.4158, 0.8033, 0.3502], ["Zr", 0.8548, 0.3602, 0.2628], ["O", 0.5259, 0.2215, 0.4748], ["Zr", 0.3528, 0.3578, 0.6193], ["O", 0.6663, 0.1564, 0.3982], ["O", 0.0014, 0.3953, 0.7796], ["O", 0.5706, 0.5884, 0.7781], ["Sr", 0.4875, 0.5355, 0.4908], ["Zr", 0.4607, 0.8001, 0.8566], ["O", 0.6775, 0.9742, 0.3339], ["Zr", 0.884, 0.4485, 0.8274], ["Zr", 0.5013, 0.0132, 0.3448], ["O", 0.7328, 0.4245, 0.6772], ["O", 0.7952, 0.7183, 0.6912], ["Zr", 0.4375, 0.2513, 0.2788], ["Sr", 0.5607, 0.5286, 0.873], ["O", 0.1875, 0.5659, 0.6662], ["Zr", 0.0244, 0.5033, 0.4056], ["O", 0.1756, 0.5391, 0.3488], ["O", 0.5081, 0.5235, 0.6613], ["O", 0.0954, 0.8787, 0.6191], ["O", 0.042, 0.3069, 0.4055], ["Sr", 0.7424, 0.0356, 0.7312], ["Zr", 0.3467, 0.1437, 0.4321], ["Sr", 0.3458, 0.8194, 0.4714], ["O", 0.82, 0.6443, 0.2613], ["O", 0.0395, 0.4596, 0.8864], ["O", 0.986, 0.3244, 0.5699], ["Zr", 0.1857, 0.4349, 0.8358], ["O", 0.9911, 0.5501, 0.2462], ["O", 0.6542, 0.3096, 0.2662], ["O", 0.4146, 0.0373, 0.2786], ["O", 0.0832, 0.7532, 0.7181], ["O", 0.6952, 0.5909, 0.5664], ["O", 0.1694, 0.971, 0.8625], ["O", 0.8307, 0.1104, 0.465], ["O", 0.989, 0.5579, 0.5998], ["Zr", 0.1499, 0.5166, 0.5564], ["O", 0.5404, 0.0166, 0.5252], ["Zr", 0.0441, 0.1427, 0.4505], ["O", 0.8606, 0.4079, 0.4662], ["O", 0.564, 0.8633, 0.7905], ["O", 0.1542, 0.2763, 0.651], ["H", 0.8797, 0.7377, 0.2767], ["H", 0.6151, 0.5209, 0.2505], ["H", 0.2804, 0.045, 0.2259], ["H", 0.889, 0.6152, 0.249], ["H", 0.2103, 0.9815, 0.8993], ["H", 0.0673, 0.5141, 0.9205], ["H", 0.5665, 0.0458, 0.9141], ["H", 0.7166, 0.8579, 0.8924]]}, "structure_after_r2scan": {"lattice_angstrom": [[11.0, 0.0, 0.0], [-5.5, 9.526, 0.0], [0.0, 0.0, 23.756]], "sites_fractional": [["Mo", 0.1574, 0.6425, 0.0674], ["S", 0.8254, 0.3087, 0.0034], ["S", 0.8249, 0.3112, 0.1352], ["Mo", 0.3248, 0.976, 0.0671], ["S", 0.9906, 0.6403, 0.0005], ["S", 0.9917, 0.646, 0.1321], ["Mo", 0.1585, 0.1432, 0.0672], ["S", 0.8219, 0.8096, 0.0011], ["S", 0.8261, 0.8098, 0.133], ["Mo", 0.3245, 0.4762, 0.0692], ["S", 0.9911, 0.1444, 0.0024], ["S", 0.9925, 0.1414, 0.1339], ["Mo", 0.4915, 0.8094, 0.0683], ["S", 0.1585, 0.4741, 0.0035], ["S", 0.1582, 0.4782, 0.1349], ["Mo", 0.4905, 0.3096, 0.0682], ["S", 0.1593, 0.9775, 0.0009], ["S", 0.1536, 0.9714, 0.1307], ["Mo", 0.6575, 0.6434, 0.068], ["S", 0.3252, 0.3114, 0.002], ["S", 0.3236, 0.3092, 0.1337], ["Mo", 0.8244, 0.9764, 0.0679], ["S", 0.4886, 0.6405, 0.0035], ["S", 0.4922, 0.6436, 0.1347], ["Mo", 0.6576, 0.1435, 0.0693], ["S", 0.3256, 0.8087, 0.0014], ["S", 0.3234, 0.8094, 0.1334], ["Mo", 0.8254, 0.4768, 0.0679], ["S", 0.4927, 0.1448, 0.0025], ["S", 0.4888, 0.1421, 0.1341], ["Mo", 0.9896, 0.8081, 0.065], ["S", 0.6576, 0.4761, 0.0022], ["S", 0.6583, 0.4769, 0.1335], ["Mo", 0.9918, 0.3099, 0.0694], ["S", 0.6579, 0.9782, 0.0032], ["S", 0.658, 0.9756, 0.1345], ["Zr", 0.8191, 0.3534, 0.6246], ["O", 0.2808, 0.022, 0.524], ["O", 0.5849, 0.8162, 0.4486], ["Zr", 0.8056, 0.5453, 0.5126], ["Zr", 0.7381, 0.9188, 0.5099], ["Zr", 0.992, 0.8856, 0.6912], ["Sr", 0.177, 0.75, 0.3015], ["O", 0.126, 0.0033, 0.4399], ["Zr", 0.6203, 0.4808, 0.7284], ["Zr", 0.5675, 0.2041, 0.8253], ["O", 0.1057, 0.9977, 0.7601], ["Zr", 0.4459, 0.1041, 0.7016], ["O", 0.9308, 0.0264, 0.6802], ["O", 0.6969, 0.4293, 0.8006], ["O", 0.258, 0.29, 0.3064], ["O", 0.7547, 0.053, 0.5782], ["Zr", 0.1657, 0.7398, 0.6447], ["O", 0.5255, 0.4606, 0.2669], ["Zr", 0.6849, 0.7223, 0.6207], ["O", 0.4355, 0.265, 0.8575], ["O", 0.9553, 0.0508, 0.372], ["O", 0.8631, 0.8881, 0.5806], ["O", 0.2501, 0.4144, 0.7593], ["O", 0.368, 0.177, 0.637], ["Zr", 0.1484, 0.8336, 0.8036], ["O", 0.3479, 0.974, 0.4017], ["O", 0.4379, 0.2822, 0.7414], ["Zr", 0.7055, 0.2047, 0.4808], ["O", 0.1667, 0.2524, 0.853], ["Zr", 0.0968, 0.3828, 0.7051], ["O", 0.0469, 0.8865, 0.313], ["O", 0.3583, 0.0363, 0.7835], ["Zr", 0.0573, 0.9189, 0.5321], ["O", 0.6979, 0.5514, 0.4526], ["O", 0.6213, 0.7889, 0.9007], ["O", 0.3685, 0.5849, 0.8617], ["Zr", 0.9567, 0.8423, 0.3858], ["O", 0.292, 0.7459, 0.5772], ["O", 0.067, 0.1238, 0.5373], ["O", 0.7527, 0.2811, 0.8667], ["O", 0.9047, 0.2073, 0.2794], ["O", 0.3668, 0.8952, 0.6708], ["O", 0.2655, 0.7548, 0.8296], ["O", 0.5763, 0.1217, 0.6317], ["O", 0.259, 0.2824, 0.4338], ["Zr", 0.5804, 0.7693, 0.3686], ["Sr", 0.6909, 0.4896, 0.3559], ["Zr", 0.4652, 0.1675, 0.5616], ["O", 0.4582, 0.2405, 0.3613], ["O", 0.6204, 0.1647, 0.7483], ["Zr", 0.5186, 0.9118, 0.6055], ["Zr", 0.9541, 0.1326, 0.6061], ["Sr", 0.0486, 0.0873, 0.2706], ["O", 0.449, 0.558, 0.3842], ["O", 0.866, 0.3747, 0.3481], ["O", 0.1657, 0.5651, 0.4749], ["O", 0.4297, 0.3295, 0.5485], ["Zr", 0.2529, 0.4087, 0.3654], ["Zr", 0.8434, 0.1594, 0.3616], ["O", 0.9732, 0.6677, 0.8345], ["O", 0.6029, 0.8422, 0.6641], ["Sr", 0.4313, 0.6634, 0.7284], ["O", 0.5729, 0.7727, 0.559], ["Zr", 0.2662, 0.173, 0.8056], ["O", 0.9936, 0.7262, 0.5082], ["O", 0.9979, 0.6703, 0.3866], ["O", 0.5249, 0.0243, 0.881], ["O", 0.8901, 0.901, 0.4713], ["O", 0.702, 0.3266, 0.5543], ["O", 0.2672, 0.1255, 0.2246], ["O", 0.3012, 0.4783, 0.5676], ["O", 0.8949, 0.252, 0.6741], ["O", 0.7554, 0.7492, 0.3593], ["O", 0.4158, 0.8032, 0.3471], ["Zr", 0.8533, 0.3584, 0.2635], ["O", 0.5251, 0.2212, 0.4746], ["Zr", 0.3529, 0.3592, 0.6187], ["O", 0.6648, 0.1559, 0.3983], ["O", 0.0077, 0.4009, 0.7811], ["O", 0.5848, 0.5992, 0.7762], ["Sr", 0.4844, 0.5378, 0.4907], ["Zr", 0.4614, 0.8099, 0.8582], ["O", 0.6776, 0.9752, 0.334], ["Zr", 0.8884, 0.4583, 0.8271], ["Zr", 0.5007, 0.0131, 0.3439], ["O", 0.7435, 0.4288, 0.6778], ["O", 0.7979, 0.718, 0.6897], ["Zr", 0.4345, 0.248, 0.2786], ["Sr", 0.5692, 0.5402, 0.8698], ["O", 0.1937, 0.5715, 0.6741], ["Zr", 0.0237, 0.5047, 0.406], ["O", 0.1738, 0.5391, 0.3488], ["O", 0.5102, 0.5257, 0.6607], ["O", 0.0923, 0.8754, 0.6193], ["O", 0.0414, 0.307, 0.4057], ["Sr", 0.7419, 0.034, 0.7329], ["Zr", 0.345, 0.1425, 0.4322], ["Sr", 0.3416, 0.8223, 0.4741], ["O", 0.8191, 0.6401, 0.26], ["O", 0.05, 0.484, 0.8877], ["O", 0.982, 0.3234, 0.5699], ["Zr", 0.1827, 0.4318, 0.8376], ["O", 0.992, 0.5465, 0.2439], ["O", 0.6505, 0.3026, 0.2659], ["O", 0.4069, 0.0329, 0.2785], ["O", 0.0905, 0.765, 0.721], ["O", 0.6914, 0.5922, 0.5657], ["O", 0.1701, 0.991, 0.8625], ["O", 0.8296, 0.1107, 0.4644], ["O", 0.9937, 0.5556, 0.6031], ["Zr", 0.1466, 0.5167, 0.556], ["O", 0.5376, 0.0183, 0.5269], ["Zr", 0.043, 0.1414, 0.45], ["O", 0.8592, 0.4077, 0.4659], ["O", 0.5551, 0.861, 0.7898], ["O", 0.1535, 0.2764, 0.6501], ["H", 0.8764, 0.733, 0.2766], ["H", 0.6159, 0.5176, 0.2491], ["H", 0.2764, 0.0424, 0.2266], ["H", 0.8892, 0.6129, 0.2475], ["H", 0.2088, 0.0064, 0.9001], ["H", 0.1012, 0.5824, 0.8985], ["H", 0.6079, 0.0727, 0.9046], ["H", 0.7156, 0.8677, 0.8997]]}, "definitions": "The barrier for holes is the channel's valence edge less the insulator's, and that for electrons is the insulator's conduction edge less the channel's. By our own rule, the glass's valence edge passes over one filled level for every 20 anions, which in oxides usually puts it 0.2 to 0.7 eV under the highest, and with nitrogen can put it further. Its conduction edge passes over up to as many empty levels that are spread over fewer than ten atoms.", "run_times": ["r²SCAN and HSE06 on the channel in our DFT code, 2 runs (3 to 12 atoms): 8 to 30 s each on 16 vCPUs (AMD EPYC, Intel Xeon).", "melt, quench and vibrations of the glass with PET-MAD, 6 runs (98 atoms): 1,783 to 4,442 s each on 4 vCPUs (AMD EPYC).", "r²SCAN relaxation of the glass in our DFT code, 6 runs (98 atoms): 86 to 854 s each on 16 vCPUs (AMD EPYC).", "levels of the glass in our DFT code, once with HSE06 and twice with dielectric-dependent PBE0, 6 runs (98 atoms): 192 to 297 s each on 16 vCPUs (AMD EPYC, Intel Xeon).", "melt and quench of the film with PET-MAD, 16 runs (124 atoms): 1,060 to 4,736 s each on 4 vCPUs (AMD EPYC, Intel Xeon).", "relaxation of the sheet on the film with PET-MAD and D3, 16 runs (160 atoms): 455 to 1,430 s each on 4 vCPUs (AMD EPYC, Intel Xeon).", "r²SCAN+rVV10 relaxation of the stack in our DFT code, 16 runs (160 atoms): 55 to 274 s each on 16 vCPUs (AMD EPYC, Intel Xeon)."]}